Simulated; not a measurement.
{"formula": "MnSb2O6", "space_group": "P-31m", "property": "phonon spectrum", "method": {"name": "harmonic phonons by finite displacements in r²SCAN+U", "program": "The DFT code for the forces and phonopy 4.13 for the interpolation, with our own scripts for the force constants and sums", "known_error": "In our tests of r²SCAN on magnetic insulators, mostly with a U, the highest optical frequency at Γ, without any longitudinal shift, was typically 1% from the measured one and at worst 35% (17 crystals), and the entropy, which lacks the spins' part, up to 22% too low (4)."}, "notes": ["The force constants are from frozen waves at 8 distinct wavevectors, on a superlattice that is at least 13 Å across.", "The LO–TO splitting is from Born charges and ε∞ found by perturbation theory with PBEsol+U, on the crystal as relaxed in PBEsol+U, with a U of 3.9 eV on Mn, so the longitudinal modes and the highest frequency are less sure than the rest.", "The optical frequencies at Γ are without the shift of the longitudinal modes.", "The sums over the modes are given whether or not the crystal survives to each temperature, and leave out anharmonicity, thermal expansion and the spins' part.", "An instability between the calculated wavevectors could be missed, as could a weak one to a uniform strain.", "The Debye temperature is that of a Debye spectrum with the same mean frequency, and can lie far from the usual one, which rests on the sound waves.", "The dispersion's lines are in the reciprocal axes of the conventional cell, and run from Γ up to the wave that doubles the primitive cell. A point with * is interpolated, which is least sure for the lowest branches, and can make a real mode imaginary. At ζ = 0 the longitudinal modes have their shift for that direction.", "The values leave out spin–orbit coupling.", "The remaining notes are on the crystal's structure and ground state.", "A real form can lie above another if it is made at high pressure or temperature. DFT can also misrank two forms, as r²SCAN puts rutile above anatase, and hcp Co above bcc.", "In our tests on oxides of divalent Mn or Ni, the gap in r²SCAN with a U was mostly too narrow, by up to 1.8 eV.", "r²SCAN+U can choose the wrong magnetic order, or give one to a crystal that really has none."], "caution": "The crystal's structure or ground state is in some doubt; see the notes after the results.", "values": {"has_imaginary_modes": false, "highest_frequency_cm-1": 690, "optical_frequencies_at_gamma_cm-1": [127, 159, 163, 163, 263, 263, 277, 316, 316, 325, 325, 373, 523, 523, 524, 524, 554, 561, 561, 580, 645, 645, 649, 657], "highest_longitudinal_frequency_at_gamma_cm-1": 688, "frequencies_at_zone_boundary_cm-1": {"A": [69, 69, 122, 146, 146, 146, 207, 218, 218, 314, 319, 319, 342, 342, 344, 509, 509, 516, 516, 552, 552, 595, 643, 647, 657, 657, 685], "L": [85, 98, 131, 142, 154, 174, 197, 223, 232, 265, 291, 291, 296, 356, 412, 513, 514, 542, 549, 551, 597, 597, 608, 619, 655, 666, 673], "M": [91, 103, 108, 140, 143, 158, 217, 230, 237, 258, 293, 312, 330, 344, 388, 503, 524, 528, 542, 579, 579, 583, 630, 647, 652, 671, 683]}, "dispersion_cm-1": {"(ζ, 0, 0)": {"ζ = 0": [0, 0, 0, 127, 159, 163, 179, 263, 263, 277, 316, 325, 325, 361, 373, 523, 524, 524, 554, 554, 561, 580, 645, 645, 649, 657, 688], "ζ = 1/4*": [54, 64, 126, 127, 154, 158, 161, 248, 262, 270, 308, 315, 334, 348, 381, 514, 525, 538, 549, 552, 567, 588, 638, 646, 650, 662, 690], "ζ = 1/2": [91, 103, 108, 140, 143, 158, 217, 230, 237, 258, 293, 312, 330, 344, 388, 503, 524, 528, 542, 579, 579, 583, 630, 647, 652, 671, 683]}, "(ζ, ζ, 0)": {"ζ = 0": [0, 0, 0, 127, 159, 163, 179, 263, 263, 277, 316, 325, 325, 361, 373, 523, 524, 524, 554, 554, 561, 580, 645, 645, 649, 657, 688], "ζ = 1/3*": [109, 109, 116, 136, 136, 154, 211, 211, 241, 291, 291, 315, 325, 325, 392, 483, 525, 525, 556, 574, 574, 603, 632, 632, 665, 672, 672], "ζ = 1/2": [91, 103, 108, 140, 143, 158, 217, 230, 237, 258, 293, 312, 330, 344, 388, 503, 524, 528, 542, 579, 579, 583, 630, 647, 652, 671, 683]}, "(0, 0, ζ)": {"ζ = 0": [0, 0, 0, 127, 163, 163, 216, 263, 263, 277, 316, 316, 325, 325, 373, 523, 523, 524, 524, 561, 561, 580, 645, 645, 649, 657, 665], "ζ = 1/4*": [33, 33, 81, 136, 155, 155, 213, 237, 237, 290, 320, 320, 338, 338, 363, 507, 507, 533, 533, 553, 553, 587, 645, 651, 651, 654, 676], "ζ = 1/2": [69, 69, 122, 146, 146, 146, 207, 218, 218, 314, 319, 319, 342, 342, 344, 509, 509, 516, 516, 552, 552, 595, 643, 647, 657, 657, 685]}}, "density_of_states": {"bin_width_cm-1": 40, "percent_of_modes": [0, 2, 7, 11, 5, 6, 6, 9, 7, 2, 1, 0, 5, 13, 8, 5, 12, 1]}, "mean_frequency_cm-1": 386, "mean_frequency_by_element_cm-1": {"Mn": 159, "Sb": 239, "O": 473}, "debye_temperature_of_the_mean_frequency_K": 741, "widest_gap_cm-1": 68, "branch_groups": [{"branches": 15, "range_cm-1": [0, 414], "kinetic_energy_percent": {"O": 45, "Sb": 35, "Mn": 20}}, {"branches": 12, "range_cm-1": [482, 690], "kinetic_energy_percent": {"O": 93}}], "zero_point_energy_meV_per_atom": 71.8, "vibrational_free_energy_meV_per_atom": {"50 K": 72, "100 K": 70, "200 K": 62, "298 K": 47, "600 K": -33, "1000 K": -195}, "vibrational_entropy_J_per_K_mol_atoms": {"50 K": 1.1, "100 K": 4.2, "200 K": 11.4, "298 K": 17.9, "600 K": 32.5, "1000 K": 44.5}, "isochoric_heat_capacity_J_per_K_mol_atoms": {"50 K": 2.5, "100 K": 7.0, "200 K": 14.0, "298 K": 18.3, "600 K": 22.9, "1000 K": 24.2}, "isochoric_specific_heat_at_298_K_J_per_g_K": 0.418, "mean_on_site_force_constant_N_per_m": {"Mn": 92, "Sb": 602, "O": 237}, "rms_displacement_along_one_axis_at_298_K_Å": {"Mn": 0.085, "Sb": 0.063, "O": 0.079}, "rms_displacement_along_one_axis_at_0_K_Å": {"Mn": 0.046, "Sb": 0.03, "O": 0.053}, "rms_displacement_by_axis_at_298_K_Å": {"Mn": {"c": 0.083, "perpendicular to c": 0.087}, "Sb": {"c": 0.071, "perpendicular to c": 0.059}, "O": {"c": 0.081, "perpendicular to c": 0.078}}}, "structure": {"cell": {"a": 5.219, "c": 4.66}, "sites": [["Mn", "1a", 0, 0, 0], ["Sb", "2d", "1/3", "2/3", 0.5], ["O", "6k", 0.3576, 0, 0.2698]], "relaxed_in": "r²SCAN+U (U = 1.7 eV on Mn)", "starting_structure": "a measured one from the Crystallography Open Database"}, "ground_state": {"method": "r²SCAN+U", "program": "dft", "energy_above_hull_meV_per_atom": 27, "magnetic_order": "antiferromagnetic"}, "notes_on_the_results": {"notes": ["The zone's boundary is listed only where a wave doubles the cell. The softest mode there has 74% of its kinetic energy on Sb and 26% on O, and moves the atoms mostly perpendicular to c.", "The forces are those of its calculated antiferromagnetic order at 0 K.", "The remaining notes are on the crystal's structure and ground state.", "The crystal lies 27 meV per atom above another structure of this formula, a measured one (COD 1530956) in space group P321.", "In rougher runs, whose k-points may differ, another magnetic order lies only 2.1 meV per Mn above the one that is given, and has a gap in r²SCAN+U that is about 0.3 eV narrower."]}, "run_times": {"this_property": ["r²SCAN+U single point, 54 runs (spin-polarised): from 12 s (18 atoms, 192 k-points) to 2.7 min (108 atoms, 32 k-points) on 16 vCPUs, summing to 71 min.", "PBEsol+U single point, 2 runs (18 atoms, spin-polarised): 5 s (48 k-points) and 15 s (196 k-points) on 4 vCPUs (AMD EPYC).", "PBEsol+U relaxation (18 atoms, 48 k-points, spin-polarised, 6 steps): 15 s on 4 vCPUs (AMD EPYC).", "PBEsol+U single point with band energies (18 atoms, 196 k-points, bands at 51 k-points, spin-polarised): 9 s on 16 vCPUs (AMD EPYC).", "PBEsol+U single point with band energies (18 atoms, 196 k-points, bands at 3 k-points, spin-polarised): 14 s on 4 vCPUs (AMD EPYC).", "PBEsol+U DFPT permittivity and Born charges with their ground state (18 atoms, 75 k-points, 144-point k-mesh for the field's response in a reduced basis, spin-polarised): 1.8 min on 16 vCPUs (AMD EPYC).", "phonopy, phonon spectrum and thermal properties from given force constants (9 atoms): 3 s on 4 vCPUs (Intel Xeon).", "phonopy, phonon density of states from given force constants (9 atoms): 2 s on 4 vCPUs (Intel Xeon).", "phonopy, phonon dispersion from given force constants (9 atoms): 2 s on 4 vCPUs (Intel Xeon).", "Together these used 20 vCPU-hours."]}}